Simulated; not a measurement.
{"formula": "Ba4TiN4", "space_group": "P-1", "property": "point defect", "of": {"defect": "S on N's site", "site": ["N", "2i", 0.0755, 0.6388, 0.1373]}, "method": {"name": "DD-RSH-CAM supercell at one k-point, with the atoms held where r²SCAN left them after a search in PBEsol, and corrected for its size", "program": "VASP 6.6.1, with our DFT code for the band gap and the permittivities, and pydefect 0.10.1 for the correction", "known_error": "Seventeen donors' levels were 0.19 eV from measured ones on average, but the six deeper than 0.1 eV were 0.4 off and the worst 1.7."}, "notes": ["Only the nearest neighbours are listed, so longer bonds may be left out.", "The remaining notes are on the crystal's structure and ground state.", "The gap in r²SCAN is typically 20 to 30% too narrow, by our tests."], "caution": "Some of these results are doubtful; see the notes after them.", "values": {"host_band_gap_eV": 1.91, "stable_charges": [1, 0], "transition_levels": [{"charges": "+1/0", "above_valence_band_eV": 1.4, "below_conduction_band_eV": 0.51}]}, "structure": {"cell": {"a": 6.716, "b": 6.79, "c": 9.646, "alpha": 72.2, "beta": 79.42, "gamma": 66}, "sites": [["Ba", "2i", 0.2114, 0.005, 0.0617], ["Ba", "2i", 0.2471, 0.7304, 0.4604], ["Ba", "2i", 0.2697, 0.0766, 0.6542], ["Ba", "2i", 0.2914, 0.5245, 0.8797], ["Ti", "2i", 0.2312, 0.3381, 0.2562], ["N", "2i", 0.035, 0.1746, 0.3177], ["N", "2i", 0.0755, 0.6388, 0.1373], ["N", "2i", 0.4004, 0.3141, 0.4113], ["N", "2i", 0.4591, 0.1807, 0.1267]], "relaxed_in": "r²SCAN", "starting_structure": "a calculated one from the Materials Project"}, "ground_state": {"method": "r²SCAN", "program": "our DFT code", "energy_above_hull_meV_per_atom": 44, "magnetic_order": "none"}, "notes_on_the_results": {"notes": ["Charges from +1 to −1 were calculated, in a supercell of 54 atoms whose images lie 10.7 Å apart. There, at one mean-value k-point, away from Γ, VASP relaxed eleven defect structures with PBEsol, and then, with r²SCAN, the best at each charge that the defect held. A relaxation stops, often at its first step in the second functional, once it is predicted to gain under 4 meV more in the first or 8 meV in the second, and that gain is counted. One that runs out of steps may have up to 50 meV left. The size correction (after Kumagai and Oba) uses a static permittivity of 21 to 31 by axis. Of three sites it is on the one that is lowest at a charge of +1, by 0.46 and 0.79 eV in PBEsol. Its other charges were started only there, and on another site its levels may differ. Of the four sites that N has, only three were calculated.", "VASP then ran DD-RSH-CAM on two of the defect's structures and on the perfect cell, with the atoms held. Those are the states that were stable in r²SCAN or might become so, and the hybrid hasn't tested any other charge. The valence-band top is the perfect cell's highest level, moved by r²SCAN's step from its k-point to the true top, and the gap of 1.9 eV is DD-RSH-CAM's by our DFT code. DD-RSH-CAM's share of exact exchange falls from 100% at short range to 14% at long range, which is the inverse of the crystal's electronic permittivity, and is half way between at 0.4 Å. Where a band edge is made of d levels whose shell isn't full, DD-RSH-CAM's gap can be far too wide: by 1 to 3 eV in the monoxides from MnO to NiO (Liu et al., 2020, J. Phys.: Condens. Matter 32, 015502). In our tests it is 0.7 eV too wide in TiO₂, whose shell is empty, and in LiCoO₂, whose cobalt has no moment, it is 6.5 eV where HSE06 gives 4.2.", "As the Fermi level rises through the gap, the defect's charge goes from +1 to 0. (+1/0) lies 1.40 eV above the valence-band top and 0.51 eV below the conduction-band bottom. No negative state was found to be stable in the gap.", "Counting from the valence-band top, the study from r²SCAN's energies, in HSE06's gap of 1.7 eV, has (+1/0) at 1.28 eV. That puts (+1/0) 0.39 eV below HSE06's conduction-band bottom.", "At a charge of +1, it has 1 Ti at 2.38 Å and 5 Ba at 3.01 to 3.24 Å, where N had 1 Ti at 1.96 Å and 5 Ba at 2.80 to 3.19 Å. At a charge of 0, with one unpaired electron and 52% of the atoms' spin on three Ba, it has 1 Ti at 2.39 Å and 5 Ba at 3.02 to 3.26 Å, where N had 1 Ti at 1.96 Å and 5 Ba at 2.80 to 3.19 Å.", "At a charge of −1 the extra electrons spread widely from each of the search's usual starting structures that settled in PBEsol, whose conduction band lies too low. So three distorted starting structures were relaxed again at a k-point where that band lies 0.08 eV higher. None gave a settled structure with those electrons localised in the gap. A DX centre isn't ruled out."]}, "run_times": {"this_property": ["Our DFT code, r²SCAN DFPT permittivity and Born charges with their ground state (18 atoms, 75 k-points, further k-points of its own for the field's response): 1.8 min on 16 vCPUs (Intel Xeon).", "Our DFT code, RPA@r²SCAN dielectric matrix at one q-point with its ground state (18 atoms, 4 k-points, 1,593 empty bands, 150 eV screening cutoff): 42 s on 16 vCPUs (AMD EPYC).", "Our DFT code, DD-RSH-CAM single point (18 atoms, 48 k-points): 1.8 min on 32 vCPUs (AMD EPYC).", "Our DFT code, DD-RSH-CAM's screened stand-in single point with band energies (18 atoms, 48 k-points, bands at 1 k-point): 4.6 min on 32 vCPUs (Intel Xeon).", "Our DFT code, r²SCAN single point (18 atoms, 24 k-points): 18 s on 4 vCPUs (Intel Xeon).", "Our DFT code, HSE06 single point with band energies (18 atoms, 48 k-points, bands at 1 k-point): 2.6 min on 32 vCPUs (Intel Xeon).", "Our DFT code, r²SCAN single point with band energies (18 atoms, 60 k-points, bands at 4 k-points): 10 s on 16 vCPUs (Intel Xeon).", "Our DFT code, r²SCAN DFPT Γ-point phonons, permittivity and Born charges with their ground state (18 atoms, 75 k-points, further k-points of its own for the field's response): 91 s on 16 vCPUs (AMD EPYC).", "pydefect, finite-size charge corrections, 11 runs: 2 to 4 s each on 4 vCPUs, summing to 35 s.", "Its runs, timed or not, include those on the perfect crystal, and the semilocal search for the defect's structures."]}}